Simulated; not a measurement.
{"formula": "CrGa4", "space_group": "Im-3m", "property": "shifts of the vibrations at Γ with pressure", "method": {"name": "harmonic modes at Γ, from force constants by perturbation theory in r²SCAN, in cells with 2% less and more volume, with the shape and atoms relaxed", "program": "The DFT code, with our own scripts for the modes and their slopes", "known_error": "In our only test on a metal, Sb, the slope was nearly twice the measured one, while in 14 insulators without moments, half of 62 measured slopes, all under 10 cm⁻¹ per GPa, were met within 0.4."}, "notes": ["A Grüneisen parameter is −d ln ν/d ln V, and a slope is that times the frequency over the bulk modulus, both at zero pressure and 0 K.", "In our tests, two codes' Grüneisen parameters differed by up to 0.15 for lines above 170 cm⁻¹, and mostly by up to 0.4 for those from 90 to 150, and none under 90 was compared. For a line near 90 cm⁻¹ that pressure softens fast, they were −5.9 and −4.4.", "In our tests on 20 non-magnetic metals in r²SCAN, 1.5 times the k-points along each axis changed the highest line's Grüneisen parameter by 3% or less in 18, and by 10 and 14% in the other two.", "The k-points can move a metal's low modes far: in our tests a denser mesh raised one by half in one metal, and made a large imaginary one real in another."], "caution": "Some of these results are doubtful; see the notes after them.", "values": {"highest_mode_slope_cm-1_per_GPa": 6.2, "highest_mode_gruneisen_parameter": 1.84, "least_gruneisen_parameter_of_modes_from_50_cm-1": -1.0, "modes": [{"frequency_cm-1": 75, "symmetry": "Eu", "allowed_in": "neither Raman nor infrared", "gruneisen_parameter": -1.0, "slope_cm-1_per_GPa": -0.7, "kinetic_energy_and_motion": "Ga 100%"}, {"frequency_cm-1": 159, "symmetry": "T2u", "allowed_in": "neither Raman nor infrared", "gruneisen_parameter": 1.4, "slope_cm-1_per_GPa": 2.2, "kinetic_energy_and_motion": "Ga 100%"}, {"frequency_cm-1": 187, "symmetry": "T1u", "allowed_in": "infrared", "gruneisen_parameter": 0.76, "slope_cm-1_per_GPa": 1.4, "kinetic_energy_and_motion": "Ga 83%, Cr 17%"}, {"frequency_cm-1": 203, "symmetry": "A2u", "allowed_in": "neither Raman nor infrared", "gruneisen_parameter": 1.85, "slope_cm-1_per_GPa": 3.7, "kinetic_energy_and_motion": "Ga 100%"}, {"frequency_cm-1": 341, "symmetry": "T1u", "allowed_in": "infrared", "gruneisen_parameter": 1.84, "slope_cm-1_per_GPa": 6.2, "kinetic_energy_and_motion": "Cr 67%, Ga 33%"}], "bulk_modulus_GPa": 100}, "structure": {"cell": {"a": 5.6}, "sites": [["Cr", "2a", 0, 0, 0], ["Ga", "8c", 0.25, 0.25, 0.25]], "relaxed_in": "r²SCAN", "starting_structure": "a calculated one from the Materials Project"}, "ground_state": {"method": "r²SCAN", "program": "dft", "energy_above_hull_meV_per_atom": 0, "magnetic_order": "none"}, "notes_on_the_results": {"notes": ["If it's really a metal, free electrons largely hide the infrared lines.", "A separate calculation of its harmonic spectrum, by frozen waves, found no imaginary mode at its own wavevectors."]}, "run_times": {"this_property": ["r²SCAN relaxation in a fixed cell, 3 runs (5 atoms, 10×10×10 k-mesh, 1 step): 12 s each on 4 vCPUs (Intel Xeon), summing to 36 s.", "r²SCAN DFPT Γ-point phonons with their ground state, 3 runs (5 atoms, 10×10×10 k-mesh): 37 to 74 s each on 16 vCPUs (AMD EPYC), summing to 3.0 min.", "Together these used 51 vCPU-minutes."]}}